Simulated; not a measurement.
{"formula": "Sr6YRh(BO3)6", "space_group": "R-3", "property": "point defect", "of": {"defect": "N on O's site", "site": ["O", "18f", 0.0419, 0.1631, 0.3895]}, "method": {"name": "r²SCAN supercell at one k-point, searched from several starting structures in PBEsol, corrected for its size, and set against HSE06's band edges", "program": "VASP 6.6.1, with our DFT code for the band edges and the permittivity, our DFT code for the search for higher spins, and pydefect 0.10.1 for the correction", "known_error": "Twenty-four acceptors' levels were 0.26 eV from measured ones on average, and mostly too deep; formation energies were 0.5 eV off for Schottky and Frenkel pairs, nearly all in halides, and a like calculation of neutral oxygen vacancies was 0.8 eV off."}, "notes": ["N₂ and O₂ are taken as no richer than at 1000 K and 1 bar, and all else is at 0 K.", "The remaining notes are on the crystal's structure and ground state.", "In our tests on compounds of Rh, Ir, Pd, Pt or Au with oxygen or a halogen, the gap in r²SCAN was typically 30 to 50% narrower than HSE06's, which may itself be too wide."], "values": {"host_band_gap_eV": 4.39, "stable_charges": null, "transition_levels": [{"charges": "+1/0", "above_valence_band_eV": null, "below_conduction_band_eV": null}, {"charges": "0/-1", "above_valence_band_eV": 2.46, "below_conduction_band_eV": 1.94}], "formation_energy_with_fermi_level_at_valence_band_top_eV": {"+1": null, "0": 3.3, "-1": 5.76}, "formation_energy_with_fermi_level_in_mid_gap_eV": 3.3, "growth_for_these_energies": {"favours_the_defect": "most", "chemical_potentials_from_elements_at_0_K_eV": {"N": -1.03, "O": -1.89}, "in_equilibrium_with": ["N₂ gas at 1000 K and 1 bar", "elemental Rh", "solid Sr₃(BO₃)₂ from the Materials Project", "solid SrB₂O₄ (structure by analogy)", "solid YBO₃ (structure by analogy)"]}, "unpaired_electrons": {"+1": null, "0": 1, "-1": 0}, "capture_of_a_carrier": {"charge_before": -1, "captures": "hole", "zero_phonon_line_eV": 2.46, "relaxation_energy_eV": null, "mean_phonon_energy_meV": null, "huang_rhys_factor": null, "classical_barrier_to_nonradiative_capture_eV": null, "emission_peak_if_radiative_eV": null, "emission_width_at_300_K_eV": null}}, "structure": {"cell": {"a": 12.231, "c": 9.116}, "sites": [["Sr", "18f", 0.0427, 0.4708, 0.3034], ["Y", "3a", 0, 0, 0], ["Rh", "3b", 0, 0, 0.5], ["B", "18f", 0.0562, 0.1928, 0.2408], ["O", "18f", 0.0071, 0.2631, 0.1873], ["O", "18f", 0.0322, 0.8726, 0.1534], ["O", "18f", 0.0419, 0.1631, 0.3895]], "relaxed_in": "r²SCAN", "starting_structure": "a calculated one from the Materials Cloud three-dimensional crystals database, as copied in the data set Massive Atomic Diversity"}, "ground_state": {"method": "r²SCAN", "program": "our DFT code", "energy_above_hull_meV_per_atom": 0, "magnetic_order": "none"}, "notes_on_the_results": {"notes": ["Charges from +1 to −1 were calculated, in a supercell of 128 atoms whose images lie 12.2 Å apart. There, at one mean-value k-point, away from Γ, VASP relaxed eleven defect structures with PBEsol, and then, with r²SCAN, the best at each charge that the defect held. A relaxation stops, often at its first step in the second functional, once it is predicted to gain under 4 meV more in the first or 8 meV in the second, and that gain is counted. One that runs out of steps may have up to 50 meV left. The size correction (after Kumagai and Oba) uses a static permittivity of 10.1 to 10.3 by axis. Of three sites it is on the one that is lowest at a charge of −1, by 0.55 and 0.78 eV in PBEsol. Its other charges were started only there, and on another site its levels may differ.", "Aligned by the mean electrostatic potential, HSE06's valence-band top lies 1.10 eV below r²SCAN's, and its conduction-band bottom 0.54 eV above r²SCAN's, whose gap is 2.75 eV with the supercell's settings. Unless it is said below, a deep level stays put while those edges move, so its depth changes by that edge's shift.", "At a charge of −1, it has 1 B at 1.41 Å and 1 Rh at 2.04 Å, where O had 1 B at 1.39 Å and 1 Rh at 2.06 Å. At a charge of 0, with one unpaired electron and 84% of the atoms' spin on one N and one Rh, it has 1 B at 1.45 Å and 1 Rh at 1.94 Å, where O had 1 B at 1.39 Å and 1 Rh at 2.06 Å. At a charge of +1, with two unpaired electrons and 85% of the atoms' spin on one Rh and one N, it has 1 B at 1.49 Å and 1 Rh at 1.82 Å, where O had 1 B at 1.39 Å and 1 Rh at 2.06 Å, and lies 0.3 Å off the site.", "Where a closed shell's last filled and first empty orbitals lay close in energy and were at least partly localised, our DFT code relaxed it in r²SCAN both without spin and as a triplet. For the charge of +1, where they lay 0.10 eV apart, the triplet was then relaxed in VASP too, and there it lies 0.33 eV lower than the closed shell, and so takes its place. No state with opposed spins and no net moment was sought.", "At a charge of −1 the defect can capture a hole from the valence-band top, which frees 2.46 eV. The energy that the atoms then give to phonons is uncertain, since before they move the captured carrier may lie partly in a band, so it isn't given, and nor is what follows from it. Any error in HSE06's gap passes into these energies. The hole is taken from its band's edge, though by this method it first traps itself in this crystal, by 0.83 eV, which would lower the zero-phonon line by as much.", "This method gives each carrier all of its band edge's move from r²SCAN to HSE06, or none of it, though a carrier may really take a part. Carriers that several atoms near the defect share are given none, which may leave the calculated state too low at a charge of +1. So the energy at a charge of +1 turns on that, and isn't settled. That leaves the list of stable charges and the level (+1/0) unsettled.", "Each charge's spin was chosen at a k-point that splits degenerate levels, and in PBEsol unless another came close there or a triplet was run as above, so a higher one may be the true one. Only the nearest neighbours are listed, so longer bonds may be left out. In such a compound of Rh, HSE06's gap may be too wide as well as too narrow, and the levels' depths err with it. The edges' error also passes into the formation energies of charged states, and of those with a shallow or localised carrier.", "With two or more holes, this defect may have a lower structure than the search found, since the atoms around it can then bond or move in more ways than were tried. So the values that this is likeliest to change aren't given, and the others are for the structures that were found."]}, "run_times": {"this_property": ["Our DFT code, r²SCAN single point (32 atoms, 3×3×3 k-mesh): 12 s on 4 vCPUs (AMD EPYC).", "Our DFT code, HSE06 single point with band energies (32 atoms, 3×3×3 k-mesh, bands at 2 k-points): 1.7 min on 16 vCPUs (AMD EPYC).", "Our DFT code, r²SCAN single point with band energies (32 atoms, 4×4×4 k-mesh, bands at 4 k-points): 8 s on 16 vCPUs (AMD EPYC).", "Our DFT code, r²SCAN DFPT Γ-point phonons, permittivity and Born charges with their ground state (32 atoms, 54 k-points, further k-points of its own for the field's response): 95 s on 16 vCPUs (AMD EPYC).", "pydefect, finite-size charge corrections, 13 runs: 2 to 4 s each on 4 vCPUs, summing to 36 s.", "Our DFT code, r²SCAN relaxation of a supercell's atoms, to compare its spins, 2 runs (128 atoms, 1 k-point): 2.0 min (2 steps) and 11 min (spin-polarised, 4 steps) on 4 vCPUs (Intel Xeon).", "Its runs, timed or not, include those on the perfect crystal, and any on an element, but not those behind its hull of competing phases."]}}